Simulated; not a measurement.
{"formula": "BaMg2P2", "space_group": "Fddd", "property": "electric field gradients and quadrupole couplings", "method": {"name": "r²SCAN+rVV10", "program": "dft", "known_error": "In our tests on 74 crystals, 83 quadrupole couplings of various elements lay typically 10% from the measured ones, and within 25% four times in five, though small ones can be far off."}, "notes": ["The gradients are for atoms at rest. Vzz is the tensor's principal value of largest size. A coupling is the size of eQVzz/h, for the isotope's tabulated quadrupole moment Q (Stone, IAEA, INDC(NDS)-0833, 2021).", "The remaining notes are on the crystal's structure and ground state.", "The gap in r²SCAN+rVV10 is typically 20 to 30% too narrow, by our tests."], "values": {"sites": {"Ba": {"Vzz_1e21_V_per_m2": 9.61, "asymmetry": 0.75, "isotope": "137Ba", "quadrupole_coupling_size_MHz": 54.8, "highest_NQR_line_MHz": 29.9}, "Mg": {"Vzz_1e21_V_per_m2": -0.66, "asymmetry": 0.77, "Vzz_axis": "at 35° to its shortest bond (to P)", "isotope": "25Mg", "quadrupole_coupling_size_MHz": 3.17, "highest_NQR_line_MHz": 0.872}, "P": {"Vzz_1e21_V_per_m2": -1.07, "asymmetry": 0.68}}}, "structure": {"origin_choice": 2, "cell": {"a": 8.371, "b": 10.764, "c": 11.177}, "sites": [["Ba", "8a", 0.125, 0.125, 0.125], ["Mg", "16g", 0.125, 0.125, 0.4933], ["P", "16f", 0.125, 0.4247, 0.125]], "relaxed_in": "r²SCAN+rVV10", "starting_structure": "a calculated one from the Alexandria database"}, "ground_state": {"method": "r²SCAN+rVV10", "program": "dft", "energy_above_hull_meV_per_atom": 57, "magnetic_order": "none"}, "notes_on_the_results": {"notes": ["The remaining notes are on the crystal's structure and ground state.", "The crystal lies 57 meV per atom above another structure of this formula, one from the Materials Project in space group P-3m1."]}, "run_times": {"this_property": ["r²SCAN+rVV10 single point with electric field gradients (10 atoms, 192 k-points): 25 s on 4 vCPUs (Intel Xeon)."]}}